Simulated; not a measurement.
{"series": "β-Hydride elimination from X in TiCpX3, in the gas", "what_changes": "the ligand X", "about": "These values are gathered from the members' own records, and the series may have further members that aren't given here. A pair of members is compared in the methods that have both. The methods disagree on it if two put it in opposite orders, each by more than any stated margin, and it's otherwise too close to tell if one is within that margin. Signs are counted likewise. A percentage is null where the mean size is within the margin. Agreement between methods doesn't show that they're right.", "quantities": [{"quantity": "the reaction's enthalpy at 298 K, in kJ/mol", "methods_and_checks": ["Single points, in Gaussian bases, on PBE0-D3(BJ) structures, with shared vibrational and spin–orbit terms. CCSD(T) is in a triple-zeta basis, with MP2's correction to quadruple zeta. A member may never have been made. The check that follows covers only the members that are marked as within it. On 16 measured enthalpies of reductive elimination (of H2, CH4, SiH4 or a halogen, mostly from groups 13 and 14), ωB97M-V is off by a mean of 11 kJ/mol (3.7%), and passes the marks that were set beforehand."], "members": [{"member": "TiCpEt3 (X = Et)", "ωB97M-V": 120.4, "PBE0-D3(BJ)": 130.9, "r²SCAN-D4": 123.0, "ωB97M(2)": 116.2, "CCSD(T)": 115.3}, {"member": "TiCp(NMe2)3 (X = NMe2, dimethylamido)", "ωB97M-V": 162.0, "PBE0-D3(BJ)": 177.9, "r²SCAN-D4": 178.5, "ωB97M(2)": 173.7, "CCSD(T)": 171.7}, {"member": "TiCp(OMe)3 (X = OMe, methoxo)", "ωB97M-V": 201.7, "PBE0-D3(BJ)": 217.2, "r²SCAN-D4": 226.0, "ωB97M(2)": 206.9, "CCSD(T)": 205.1}, {"member": "TiCp(OiPr)3 (X = OiPr, isopropoxo)", "ωB97M-V": 170.6, "PBE0-D3(BJ)": 179.5, "r²SCAN-D4": 185.0, "ωB97M(2)": 179.2}], "agreement": {"margin": 4.0, "all methods": {"on_each_member's_sign": {"agree": 4, "disagree": 0}, "on_each_pair's_order": {"agree": 5, "disagree": 0, "too_close_to_tell": 1}}, "PBE0-D3(BJ) against ωB97M-V": {"on_each_member's_sign": {"agree": 4, "disagree": 0}, "on_each_pair's_order": {"agree": 5, "disagree": 0, "too_close_to_tell": 1}, "mean_difference": 12.7, "mean_absolute_difference_as_percent_of_the_mean_size": 7.8, "mean_absolute_difference_in_changes_between_members_as_percent_of_their_mean_size": 10.3}, "r²SCAN-D4 against ωB97M-V": {"on_each_member's_sign": {"agree": 4, "disagree": 0}, "on_each_pair's_order": {"agree": 6, "disagree": 0}, "mean_difference": 14.5, "mean_absolute_difference_as_percent_of_the_mean_size": 8.8, "mean_absolute_difference_in_changes_between_members_as_percent_of_their_mean_size": 26.6}, "ωB97M(2) against ωB97M-V": {"on_each_member's_sign": {"agree": 4, "disagree": 0}, "on_each_pair's_order": {"agree": 6, "disagree": 0}, "mean_difference": 5.32, "mean_absolute_difference_as_percent_of_the_mean_size": 4.5, "mean_absolute_difference_in_changes_between_members_as_percent_of_their_mean_size": 20.2}, "CCSD(T) against ωB97M-V": {"on_each_member's_sign": {"agree": 3, "disagree": 0}, "on_each_pair's_order": {"agree": 3, "disagree": 0}, "mean_difference": 2.67, "mean_absolute_difference_as_percent_of_the_mean_size": 3.8, "mean_absolute_difference_in_changes_between_members_as_percent_of_their_mean_size": 18.2}}}, {"quantity": "the saddle point's enthalpy over the separate reactants at 298 K, in kJ/mol", "methods_and_checks": ["Single points, in Gaussian bases, on PBE0-D3(BJ) structures, with shared vibrational and spin–orbit terms. CCSD(T) is in a triple-zeta basis, with MP2's correction to quadruple zeta. A member may never have been made. The check that follows covers only the members that are marked as within it. A check on 9 measured activation energies (of β-hydride elimination from alkyls of B, Al and Ga, and of the decay of SiH4, Si2H6 and GeH4) missed its marks, as only 5 gave a saddle in PBE0. With ωB97M-V added for such saddles, 9 of the same cases give one, and ωB97M-V is off by a mean of 10 kJ/mol (6.3%), and most on Si2H6, whose saddle lies under its products. Its changes between like molecules are 83% off, and too few are clear for a verdict."], "members": [{"member": "TiCpEt3 (X = Et)", "ωB97M-V": 126.8, "PBE0-D3(BJ)": 140.5, "r²SCAN-D4": 134.6, "ωB97M(2)": 126.0, "CCSD(T)": 123.9}, {"member": "TiCp(NMe2)3 (X = NMe2, dimethylamido)", "ωB97M-V": 206.8, "PBE0-D3(BJ)": 210.7, "r²SCAN-D4": 205.4, "ωB97M(2)": 210.4, "CCSD(T)": 208.4}, {"member": "TiCp(OMe)3 (X = OMe, methoxo)", "ωB97M-V": 225.0, "PBE0-D3(BJ)": 220.4, "r²SCAN-D4": 215.9, "ωB97M(2)": 223.8, "CCSD(T)": 224.5}, {"member": "TiCp(OiPr)3 (X = OiPr, isopropoxo)", "ωB97M-V": 200.5, "PBE0-D3(BJ)": 202.0, "r²SCAN-D4": 198.4, "ωB97M(2)": 204.6}], "agreement": {"margin": 4.0, "all methods": {"on_each_member's_sign": {"agree": 4, "disagree": 0}, "on_each_pair's_order": {"agree": 6, "disagree": 0}}, "PBE0-D3(BJ) against ωB97M-V": {"on_each_member's_sign": {"agree": 4, "disagree": 0}, "on_each_pair's_order": {"agree": 6, "disagree": 0}, "mean_difference": 3.62, "mean_absolute_difference_as_percent_of_the_mean_size": 3.1, "mean_absolute_difference_in_changes_between_members_as_percent_of_their_mean_size": 19.0}, "r²SCAN-D4 against ωB97M-V": {"on_each_member's_sign": {"agree": 4, "disagree": 0}, "on_each_pair's_order": {"agree": 6, "disagree": 0}, "mean_difference": -1.2, "mean_absolute_difference_as_percent_of_the_mean_size": 2.7, "mean_absolute_difference_in_changes_between_members_as_percent_of_their_mean_size": 17.1}, "ωB97M(2) against ωB97M-V": {"on_each_member's_sign": {"agree": 4, "disagree": 0}, "on_each_pair's_order": {"agree": 6, "disagree": 0}, "mean_difference": 1.43, "mean_absolute_difference_as_percent_of_the_mean_size": 1.3, "mean_absolute_difference_in_changes_between_members_as_percent_of_their_mean_size": 6.7}, "CCSD(T) against ωB97M-V": {"on_each_member's_sign": {"agree": 3, "disagree": 0}, "on_each_pair's_order": {"agree": 3, "disagree": 0}, "mean_difference": -0.6, "mean_absolute_difference_as_percent_of_the_mean_size": 0.9, "mean_absolute_difference_in_changes_between_members_as_percent_of_their_mean_size": 4.6}}}]}